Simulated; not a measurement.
{"formula": "PdPt5Cu4", "space_group": "P4/mmm", "property": "relaxed structure and formation energy", "method": {"name": "r²SCAN", "program": "dft", "known_error": "On alloys and other crystals with few anions or none in our tests, it missed measured formation enthalpies by 0.05 eV per atom and volumes by 1.5% on average. Its competing phases and elements may have used any of our builds. Put on one zero, their energies agreed within 0.13 meV per atom in nine of ten, but about one magnetic run in fifty ended in another state."}, "notes": ["A learned potential took the relaxation's first steps, and DFT finished it. No distortion of lower symmetry was looked for, except any that an order of spins or orbitals brings, so the crystal may be unstable against one.", "The values with spin–orbit coupling rest on a further run, with no atom moved and the spins started along c. All the others leave it out.", "The hull is built from a list of measured and predicted phases of these elements, in the same method. Most of those were relaxed by a learned potential and then loosely by DFT, which in a few left the potential's cell as it was.", "In our tests the cohesive energies of 22 transition metals missed by 0.4 eV per atom on average, and a compound carries its elements' errors in proportion.", "The states at the Fermi level are averaged over about 0.1 eV.", "A label such as Pt1 counts that element's sites, in the structure's order.", "The formation energy is relative to fcc Pd (ferromagnetic in r²SCAN, unlike the real metal; the moments lower that metal by about 10 meV per Pd atom), fcc Pt and fcc Cu.", "Our list of phases has no other structure of this formula, so none was compared."], "caution": "Some of these results are doubtful; see the notes after them.", "structure": {"cell": {"a": 2.743, "c": 18.333}, "sites": [["Pd", "1a", 0, 0, 0], ["Pt", "1d", 0.5, 0.5, 0.5], ["Pt", "2h", 0.5, 0.5, 0.1095], ["Pt", "2h", 0.5, 0.5, 0.3047], ["Cu", "2g", 0, 0, 0.2071], ["Cu", "2g", 0, 0, 0.4024]], "relaxed_in": "r²SCAN", "before_relaxation": {"source": "a calculated one from the Alexandria database", "space_group": "P4/mmm", "cell": {"a": 2.763, "c": 18.651}, "sites": [["Pd", "1a", 0, 0, 0], ["Pt", "1d", 0.5, 0.5, 0.5], ["Pt", "2h", 0.5, 0.5, 0.109], ["Pt", "2h", 0.5, 0.5, 0.3047], ["Cu", "2g", 0, 0, 0.2069], ["Cu", "2g", 0, 0, 0.4024]]}}, "values": {"formation_energy_eV_per_atom": -0.129, "energy_above_hull_meV_per_atom": 30, "cohesive_energy_eV_per_atom": 4.94, "band_gap_eV": 0.0, "states_at_fermi_level_per_eV_per_atom": 1.06, "unenhanced_sommerfeld_coefficient_mJ_per_K2_per_mol_of_atoms": 2.51, "density_g_per_cm3": 16.08, "volume_Å3_per_atom": 13.8, "magnetic_order": "ferromagnetic", "kind_of_order_is_decided_in_this_method": false, "net_moment_μB_per_formula_unit": 0.33, "formation_energy_with_spin_orbit_eV_per_atom": -0.12, "band_gap_with_spin_orbit_eV": 0.0, "dimensions_of_bonding": 3, "is_polar": false, "nearest_neighbours_Å": {"Pt–Cu": 2.64, "Pd–Pd": 2.74}, "neighbours": {"Pd": "4 Pd at 2.74 Å and 8 Pt at 2.79 Å [cuboctahedron]", "Pt1": "8 Cu at 2.64 Å and 4 Pt at 2.74 Å [cuboctahedron]", "Pt2": "4 Cu at 2.64 Å, 4 Pt at 2.74 Å and 4 Pd at 2.79 Å [cuboctahedron]", "Pt3": "8 Cu at 2.64 Å and 4 Pt at 2.74 Å [cuboctahedron]", "Cu1": "8 Pt at 2.64 Å and 4 Cu at 2.74 Å [cuboctahedron]", "Cu2": "8 Pt at 2.64 Å and 4 Cu at 2.74 Å [cuboctahedron]"}, "shortest_distances_of_other_pairs_Å": {"Pd–Cu": 3.8}, "lowest_mixture_of_other_formulas": [{"formula": "PtCu", "space_group": "R-3m", "share_of_atoms": 0.6, "formation_energy_eV_per_atom": -0.184, "structure_is_from": "the Materials Project"}, {"formula": "PdPt2Cu", "space_group": "Imma", "share_of_atoms": 0.4, "formation_energy_eV_per_atom": -0.122, "structure_is_by_analogy": true}], "energy_above_that_mixture_meV_per_atom": 30}, "notes_on_the_results": {"notes": ["The magnetic order is undecided, since the lowest states are too close to rank with confidence. DFT often gives a metal weak moments that the real one lacks, so this one's may not be real.", "Its states at the Fermi level have no value with spin–orbit coupling, since the ground state and the further runs with it and without it don't all have the same net moment, which may or may not be the coupling's doing."]}, "run_times": {"relaxation_and_ground_state": ["The learned potential PET-MAD, first guess at the structure, which DFT may not use (10 atoms): 12 s on 4 vCPUs (AMD EPYC).", "r²SCAN single point, 15 runs: from 29 s (10 atoms, 242 k-points, light settings) to 3.2 min (20 atoms, 128 k-points, spin-polarised, light settings) on 4 vCPUs (Intel Xeon), summing to 17 min.", "r²SCAN single point, 10 runs (spin-polarised): from 24 s (10 atoms, 676 k-points) to 1.7 min (20 atoms, 128 k-points, light settings) on 16 vCPUs (Intel Xeon), summing to 7.8 min.", "r²SCAN relaxation, 3 runs (10 atoms): from 20 s (507 k-points, spin-polarised, 6 steps) to 58 s (676 k-points, spin-polarised, 5 steps) on 16 vCPUs (Intel Xeon), summing to 1.7 min.", "r²SCAN single point with band energies (10 atoms, 676 k-points, bands at 198 k-points, spin-polarised): 35 s on 16 vCPUs (Intel Xeon).", "r²SCAN single point with density of states, 2 runs (10 atoms, 162 k-points, 1,296-point k-mesh for the density of states, spin-polarised): 25 to 44 s each on 16 vCPUs (Intel Xeon).", "r²SCAN+SOC single point with density of states (10 atoms, 162 k-points, 1,296-point k-mesh for the density of states): 82 s on 16 vCPUs (Intel Xeon).", "Together these used 4.5 vCPU-hours."]}}